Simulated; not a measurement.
{"material": "amorphous SrTiO₃ on GaN", "family": "amorphous insulators on GaN and silicon carbide", "design": {"channel": "GaN", "host": "Ti", "guest": "Sr", "share": 0.5, "nitrogen": 0}, "what": "one periodic stack of amorphous SrTiO₃ and GaN(0001), with two interfaces", "formula": "Ga120Sr22Ti22H18N120O75", "method": "Quenched from the melt with the learned potential PET-MAD, and partly relaxed in r²SCAN with the channel's inner planes held. The barriers use this stack's line-up, HSE06 edges for the channel, and dielectric-dependent PBE0 edges for the vibrating glass. The channel is two mirrored halves, whose backs are capped with hydrogen and face each other across a gap.", "check_against_measurements": {"summary": "Barriers for holes were compared with 18 photoemission values from three groups, mostly of simple oxides on GaN. A change of insulator within one group's values was 0.63 eV off, against 1.03 eV for predicting no change, but among the metal oxides alone it was hardly better than predicting no change. Barriers for electrons failed the same check (1.6 eV off, no better than no change), and oxynitrides, the interface's own dipole and the other properties are unchecked.", "properties": {"barrier for holes": {"bar": "missed, with an error in a change of 0.63 eV, where 0.5 was allowed and predicting no change gives 1.03", "least_change_taken_as_resolved": "0.65 eV"}}, "failed": {"barrier for electrons": "an error in a change of 1.63 eV, against a bar of 0.50 and 1.60 for predicting no change"}}, "known_limit": "Against 12 measured cases on GaN and SiC, ten of this method's conduction edges were within about 0.8 eV, as often high as low. MgO's was about 3 eV too low, and that of an oxide of Al and Ti 1.5 eV too high. So a change in the barrier for electrons between insulators was no better than predicting none.", "caveats": ["By our own rule, a cell is partly crystallised if its cations' strongest Bragg peak is over half a perfect crystal's. Glassy ones have 0.15 to 0.4 of it, and some lie between.", "The hybrid's gaps of these glasses can miss those of real films by about 2 eV either way. Silica's is 9.9 eV against a measured 8.9 (Afanas'ev and Stesmans, 2000), and MgO's barriers on GaN are 2.3 eV for holes and 0.1 for electrons, against a measured 1.2 and 2.8 (Supardan and colleagues, 2019)."], "against_photoemission": "This very pair wasn't compared. In the check's TiO₂ on GaN, the insulator's conduction edge over the channel's valence edge is 0.53 eV above one group's measured value, and the barrier for holes is 0.34 eV above one group's measured value. This design may miss by another amount.", "quench_ps": 13.8, "partly_crystallised": false, "strongest_bragg_peak_of_the_cations": 0.233, "barriers_ev": {"electrons": 1.134, "holes": 1.459}, "r2scan_gap_at_one_k_point_ev": 2.363, "largest_force_left_ev_angstrom": 0.058, "structure_from_learned_potential": {"lattice_angstrom": [[9.567, 5.524, 0.0], [-9.567, 5.524, 0.0], [0.0, 0.0, 48.279]], "sites_fractional": [["Ga", 0.0032, 0.5006, 0.5824], ["Ga", 0.1624, 0.8361, 0.5814], ["Ga", 0.9964, 0.0001, 0.5785], ["Ga", 0.1668, 0.3359, 0.5784], ["Ga", 0.3355, 0.6665, 0.5843], ["Ga", 0.3308, 0.1706, 0.581], ["Ga", 0.5017, 0.5007, 0.5806], ["Ga", 0.6615, 0.8318, 0.5783], ["Ga", 0.4931, 0.9981, 0.5845], ["Ga", 0.6648, 0.3316, 0.5848], ["Ga", 0.8341, 0.6676, 0.5797], ["Ga", 0.8337, 0.1703, 0.5809], ["N", 0.1673, 0.6693, 0.5695], ["N", 0.3301, 0.0024, 0.5689], ["N", 0.1642, 0.167, 0.5666], ["N", 0.3357, 0.5017, 0.5678], ["N", 0.4954, 0.8345, 0.5682], ["N", 0.5008, 0.3335, 0.5684], ["N", 0.6677, 0.6668, 0.5668], ["N", 0.8298, 0.0019, 0.5676], ["N", 0.6634, 0.1646, 0.5695], ["N", 0.8343, 0.4992, 0.5695], ["N", 0.9971, 0.8338, 0.5668], ["N", 0.9985, 0.3351, 0.5671], ["Ga", 0.1672, 0.6668, 0.5284], ["Ga", 0.3335, 0.0003, 0.5281], ["Ga", 0.1672, 0.1669, 0.5266], ["Ga", 0.3345, 0.5014, 0.5275], ["Ga", 0.4981, 0.8336, 0.5279], ["Ga", 0.5007, 0.3334, 0.5279], ["Ga", 0.6668, 0.6663, 0.5267], ["Ga", 0.8327, 0.0007, 0.5269], ["Ga", 0.6653, 0.1661, 0.5286], ["Ga", 0.8332, 0.4988, 0.5282], ["Ga", 1.0, 0.833, 0.5267], ["Ga", 0.9993, 0.3337, 0.527], ["N", 0.0, 0.5, 0.5141], ["N", 0.1667, 0.8333, 0.5141], ["N", 0.0, 0.0, 0.5141], ["N", 0.1667, 0.3333, 0.5141], ["N", 0.3333, 0.6667, 0.5141], ["N", 0.3333, 0.1667, 0.5141], ["N", 0.5, 0.5, 0.5141], ["N", 0.6667, 0.8333, 0.5141], ["N", 0.5, 0.0, 0.5141], ["N", 0.6667, 0.3333, 0.5141], ["N", 0.8333, 0.6667, 0.5141], ["N", 0.8333, 0.1667, 0.5141], ["Ga", 0.0, 0.5, 0.4736], ["Ga", 0.1667, 0.8333, 0.4736], ["Ga", 0.0, 0.0, 0.4736], ["Ga", 0.1667, 0.3333, 0.4736], ["Ga", 0.3333, 0.6667, 0.4736], ["Ga", 0.3333, 0.1667, 0.4736], ["Ga", 0.5, 0.5, 0.4736], ["Ga", 0.6667, 0.8333, 0.4736], ["Ga", 0.5, 0.0, 0.4736], ["Ga", 0.6667, 0.3333, 0.4736], ["Ga", 0.8333, 0.6667, 0.4736], ["Ga", 0.8333, 0.1667, 0.4736], ["N", 0.1667, 0.6667, 0.4603], ["N", 0.3333, 1.0, 0.4603], ["N", 0.1667, 0.1667, 0.4603], ["N", 0.3333, 0.5, 0.4603], ["N", 0.5, 0.8333, 0.4603], ["N", 0.5, 0.3333, 0.4603], ["N", 0.6667, 0.6667, 0.4603], ["N", 0.8333, 1.0, 0.4603], ["N", 0.6667, 0.1667, 0.4603], ["N", 0.8333, 0.5, 0.4603], ["N", 0.0, 0.8333, 0.4603], ["N", 1.0, 0.3333, 0.4603], ["Ga", 0.1667, 0.6667, 0.4198], ["Ga", 0.3333, 1.0, 0.4198], ["Ga", 0.1667, 0.1667, 0.4198], ["Ga", 0.3333, 0.5, 0.4198], ["Ga", 0.5, 0.8333, 0.4198], ["Ga", 0.5, 0.3333, 0.4198], ["Ga", 0.6667, 0.6667, 0.4198], ["Ga", 0.8333, 1.0, 0.4198], ["Ga", 0.6667, 0.1667, 0.4198], ["Ga", 0.8333, 0.5, 0.4198], ["Ga", 0.0, 0.8333, 0.4198], ["Ga", 1.0, 0.3333, 0.4198], ["N", 0.0, 0.5, 0.4065], ["N", 0.1667, 0.8333, 0.4065], ["N", 0.0, 0.0, 0.4065], ["N", 0.1667, 0.3333, 0.4065], ["N", 0.3333, 0.6667, 0.4065], ["N", 0.3333, 0.1667, 0.4065], ["N", 0.5, 0.5, 0.4065], ["N", 0.6667, 0.8333, 0.4065], ["N", 0.5, 0.0, 0.4065], ["N", 0.6667, 0.3333, 0.4065], ["N", 0.8333, 0.6667, 0.4065], ["N", 0.8333, 0.1667, 0.4065], ["Ga", 0.0, 0.5, 0.366], ["Ga", 0.1667, 0.8333, 0.366], ["Ga", 0.0, 0.0, 0.366], ["Ga", 0.1667, 0.3333, 0.366], ["Ga", 0.3333, 0.6667, 0.366], ["Ga", 0.3333, 0.1667, 0.366], ["Ga", 0.5, 0.5, 0.366], ["Ga", 0.6667, 0.8333, 0.366], ["Ga", 0.5, 0.0, 0.366], ["Ga", 0.6667, 0.3333, 0.366], ["Ga", 0.8333, 0.6667, 0.366], ["Ga", 0.8333, 0.1667, 0.366], ["N", 0.1667, 0.6667, 0.3527], ["N", 0.3333, 1.0, 0.3527], ["N", 0.1667, 0.1667, 0.3527], ["N", 0.3333, 0.5, 0.3527], ["N", 0.5, 0.8333, 0.3527], ["N", 0.5, 0.3333, 0.3527], ["N", 0.6667, 0.6667, 0.3527], ["N", 0.8333, 1.0, 0.3527], ["N", 0.6667, 0.1667, 0.3527], ["N", 0.8333, 0.5, 0.3527], ["N", 0.0, 0.8333, 0.3527], ["N", 1.0, 0.3333, 0.3527], ["H", 0.3333, 1.0, 0.3316], ["H", 0.1667, 0.1667, 0.3316], ["H", 0.3333, 0.5, 0.3316], ["H", 0.5, 0.8333, 0.3316], ["H", 0.6667, 0.6667, 0.3316], ["H", 0.6667, 0.1667, 0.3316], ["H", 0.8333, 0.5, 0.3316], ["H", 0.0, 0.8333, 0.3316], ["H", 1.0, 0.3333, 0.3316], ["Ga", 0.9996, 0.5064, 0.9996], ["Ga", 0.1664, 0.8409, 0.9988], ["Ga", 0.0014, 0.0019, 0.998], ["Ga", 0.1585, 0.333, 0.9978], ["Ga", 0.3343, 0.6683, 0.0003], ["Ga", 0.3367, 0.1922, 0.0023], ["Ga", 0.4887, 0.4803, 0.0005], ["Ga", 0.662, 0.8332, 0.9991], ["Ga", 0.4997, 0.0053, 0.0031], ["Ga", 0.674, 0.3376, 0.001], ["Ga", 0.8293, 0.6668, 0.9965], ["Ga", 0.8329, 0.1695, 0.0011], ["N", 0.1694, 0.675, 0.0126], ["N", 0.3307, 0.0118, 0.0117], ["N", 0.1605, 0.1702, 0.0134], ["N", 0.3283, 0.4979, 0.0124], ["N", 0.4976, 0.8346, 0.0138], ["N", 0.5107, 0.3351, 0.017], ["N", 0.6565, 0.6612, 0.0109], ["N", 0.8334, 0.9988, 0.0123], ["N", 0.6688, 0.1688, 0.015], ["N", 0.8374, 0.5086, 0.0135], ["N", 0.9978, 0.8345, 0.012], ["N", 0.9975, 0.3388, 0.0132], ["Ga", 0.1668, 0.6678, 0.0533], ["Ga", 0.3322, 0.0014, 0.0534], ["Ga", 0.1648, 0.1669, 0.0537], ["Ga", 0.3324, 0.4992, 0.0532], ["Ga", 0.5, 0.8328, 0.054], ["Ga", 0.502, 0.3338, 0.0557], ["Ga", 0.6657, 0.6655, 0.0525], ["Ga", 0.8337, 0.9996, 0.0531], ["Ga", 0.6677, 0.1679, 0.0545], ["Ga", 0.8341, 0.5017, 0.0534], ["Ga", 0.9992, 0.833, 0.0527], ["Ga", 0.0001, 0.3345, 0.0535], ["N", 0.0, 0.5, 0.0671], ["N", 0.1667, 0.8333, 0.0671], ["N", 0.0, 0.0, 0.0671], ["N", 0.1667, 0.3333, 0.0671], ["N", 0.3333, 0.6667, 0.0671], ["N", 0.3333, 0.1667, 0.0671], ["N", 0.5, 0.5, 0.0671], ["N", 0.6667, 0.8333, 0.0671], ["N", 0.5, 0.0, 0.0671], ["N", 0.6667, 0.3333, 0.0671], ["N", 0.8333, 0.6667, 0.0671], ["N", 0.8333, 0.1667, 0.0671], ["Ga", 0.0, 0.5, 0.1076], ["Ga", 0.1667, 0.8333, 0.1076], ["Ga", 0.0, 0.0, 0.1076], ["Ga", 0.1667, 0.3333, 0.1076], ["Ga", 0.3333, 0.6667, 0.1076], ["Ga", 0.3333, 0.1667, 0.1076], ["Ga", 0.5, 0.5, 0.1076], ["Ga", 0.6667, 0.8333, 0.1076], ["Ga", 0.5, 0.0, 0.1076], ["Ga", 0.6667, 0.3333, 0.1076], ["Ga", 0.8333, 0.6667, 0.1076], ["Ga", 0.8333, 0.1667, 0.1076], ["N", 0.1667, 0.6667, 0.1208], ["N", 0.3333, 1.0, 0.1208], ["N", 0.1667, 0.1667, 0.1208], ["N", 0.3333, 0.5, 0.1208], ["N", 0.5, 0.8333, 0.1208], ["N", 0.5, 0.3333, 0.1208], ["N", 0.6667, 0.6667, 0.1208], ["N", 0.8333, 1.0, 0.1208], ["N", 0.6667, 0.1667, 0.1208], ["N", 0.8333, 0.5, 0.1208], ["N", 0.0, 0.8333, 0.1208], ["N", 1.0, 0.3333, 0.1208], ["Ga", 0.1667, 0.6667, 0.1614], ["Ga", 0.3333, 1.0, 0.1614], ["Ga", 0.1667, 0.1667, 0.1614], ["Ga", 0.3333, 0.5, 0.1614], ["Ga", 0.5, 0.8333, 0.1614], ["Ga", 0.5, 0.3333, 0.1614], ["Ga", 0.6667, 0.6667, 0.1614], ["Ga", 0.8333, 1.0, 0.1614], ["Ga", 0.6667, 0.1667, 0.1614], ["Ga", 0.8333, 0.5, 0.1614], ["Ga", 0.0, 0.8333, 0.1614], ["Ga", 1.0, 0.3333, 0.1614], ["N", 0.0, 0.5, 0.1746], ["N", 0.1667, 0.8333, 0.1746], ["N", 0.0, 0.0, 0.1746], ["N", 0.1667, 0.3333, 0.1746], ["N", 0.3333, 0.6667, 0.1746], ["N", 0.3333, 0.1667, 0.1746], ["N", 0.5, 0.5, 0.1746], ["N", 0.6667, 0.8333, 0.1746], ["N", 0.5, 0.0, 0.1746], ["N", 0.6667, 0.3333, 0.1746], ["N", 0.8333, 0.6667, 0.1746], ["N", 0.8333, 0.1667, 0.1746], ["Ga", 0.0, 0.5, 0.2152], ["Ga", 0.1667, 0.8333, 0.2152], ["Ga", 0.0, 0.0, 0.2152], ["Ga", 0.1667, 0.3333, 0.2152], ["Ga", 0.3333, 0.6667, 0.2152], ["Ga", 0.3333, 0.1667, 0.2152], ["Ga", 0.5, 0.5, 0.2152], ["Ga", 0.6667, 0.8333, 0.2152], ["Ga", 0.5, 0.0, 0.2152], ["Ga", 0.6667, 0.3333, 0.2152], ["Ga", 0.8333, 0.6667, 0.2152], ["Ga", 0.8333, 0.1667, 0.2152], ["N", 0.1667, 0.6667, 0.2284], ["N", 0.3333, 1.0, 0.2284], ["N", 0.1667, 0.1667, 0.2284], ["N", 0.3333, 0.5, 0.2284], ["N", 0.5, 0.8333, 0.2284], ["N", 0.5, 0.3333, 0.2284], ["N", 0.6667, 0.6667, 0.2284], ["N", 0.8333, 1.0, 0.2284], ["N", 0.6667, 0.1667, 0.2284], ["N", 0.8333, 0.5, 0.2284], ["N", 0.0, 0.8333, 0.2284], ["N", 1.0, 0.3333, 0.2284], ["H", 0.3333, 1.0, 0.2496], ["H", 0.1667, 0.1667, 0.2496], ["H", 0.3333, 0.5, 0.2496], ["H", 0.5, 0.8333, 0.2496], ["H", 0.6667, 0.6667, 0.2496], ["H", 0.6667, 0.1667, 0.2496], ["H", 0.8333, 0.5, 0.2496], ["H", 0.0, 0.8333, 0.2496], ["H", 1.0, 0.3333, 0.2496], ["Sr", 0.7482, 0.2133, 0.714], ["O", 0.8776, 0.6756, 0.7663], ["Ti", 0.2037, 0.3972, 0.7623], ["Ti", 0.5733, 0.4527, 0.6991], ["O", 0.5147, 0.6536, 0.9024], ["O", 0.7723, 0.7434, 0.7199], ["Sr", 0.4773, 0.1837, 0.6515], ["Sr", 0.4756, 0.1969, 0.9427], ["Sr", 0.351, 0.4923, 0.6524], ["O", 0.3056, 0.8897, 0.8445], ["O", 0.8811, 0.1938, 0.8601], ["O", 0.8207, 0.1593, 0.9626], ["O", 0.4732, 0.9891, 0.6222], ["O", 0.935, 0.3467, 0.6748], ["Ti", 0.6792, 0.6822, 0.6342], ["O", 0.8436, 0.0622, 0.9142], ["Ti", 0.1964, 0.7092, 0.8292], ["O", 0.52, 0.174, 0.8249], ["O", 0.1349, 0.0216, 0.6622], ["O", 0.3823, 0.3312, 0.9724], ["O", 0.1254, 0.8374, 0.6191], ["O", 0.336, 0.6507, 0.6212], ["O", 0.2904, 0.8607, 0.7009], ["O", 0.5199, 0.3941, 0.9114], ["O", 0.7013, 0.803, 0.7661], ["O", 0.216, 0.5697, 0.6794], ["Ti", 0.6945, 0.1927, 0.8366], ["O", 0.7093, 0.0649, 0.808], ["Sr", 0.816, 0.501, 0.9304], ["O", 0.0118, 0.4768, 0.6214], ["O", 0.0004, 0.0063, 0.6172], ["Ti", 0.7599, 0.1456, 0.8898], ["O", 0.5208, 0.4635, 0.854], ["Ti", 0.702, 0.6326, 0.7614], ["O", 0.586, 0.4712, 0.7376], ["Ti", 0.1803, 0.6748, 0.9461], ["Sr", 0.4397, 0.2251, 0.8736], ["O", 0.5366, 0.5255, 0.6188], ["Sr", 0.8378, 0.4918, 0.6515], ["O", 0.1093, 0.3229, 0.9605], ["Ti", 0.5777, 0.5425, 0.888], ["O", 0.2883, 0.0329, 0.7879], ["O", 0.7686, 0.2846, 0.7625], ["Sr", 0.0427, 0.7698, 0.7189], ["O", 0.1806, 0.8442, 0.9579], ["Sr", 0.4073, 0.5233, 0.8181], ["O", 0.1063, 0.2517, 0.6632], ["O", 0.2323, 0.113, 0.8395], ["O", 0.4013, 0.3272, 0.6884], ["Sr", 0.1591, 0.1634, 0.7047], ["O", 0.0035, 0.8872, 0.9071], ["O", 0.6569, 0.8123, 0.6167], ["Sr", 0.7759, 0.8052, 0.9262], ["Sr", 0.3279, 0.4472, 0.9339], ["Sr", 0.505, 0.2877, 0.7745], ["O", 0.6217, 0.5332, 0.7931], ["Sr", 0.0362, 0.4484, 0.8718], ["O", 0.5414, 0.9795, 0.7374], ["Ti", 0.122, 0.9577, 0.9343], ["O", 0.6494, 0.8596, 0.9609], ["O", 0.7639, 0.6325, 0.8877], ["O", 0.6813, 0.3458, 0.9641], ["O", 0.6801, 0.251, 0.8722], ["O", 0.5666, 0.0677, 0.6821], ["Sr", 0.6665, 0.9949, 0.6451], ["Sr", 0.4792, 0.8225, 0.7762], ["Sr", 0.9852, 0.5438, 0.7789], ["O", 0.1437, 0.3589, 0.7251], ["O", 0.6394, 0.9903, 0.8612], ["Ti", 0.7121, 0.9313, 0.8326], ["O", 0.2269, 0.7217, 0.7933], ["Ti", 0.6575, 0.0175, 0.947], ["O", 0.8026, 0.9881, 0.7081], ["O", 0.59, 0.0357, 0.913], ["O", 0.0179, 0.5396, 0.9612], ["Ti", 0.0833, 0.4559, 0.7013], ["O", 0.2574, 0.603, 0.8472], ["O", 0.0203, 0.5365, 0.7247], ["O", 0.8697, 0.9194, 0.8357], ["O", 0.265, 0.0961, 0.9156], ["O", 0.5699, 0.7686, 0.8239], ["O", 0.8188, 0.8465, 0.6597], ["Ti", 0.0053, 0.8507, 0.6439], ["O", 0.5447, 0.8049, 0.6863], ["Ti", 0.9804, 0.2407, 0.9316], ["O", 0.8219, 0.331, 0.8167], ["Ti", 0.3284, 0.0399, 0.8228], ["O", 0.8236, 0.6796, 0.9595], ["Sr", 0.7928, 0.6464, 0.8347], ["O", 0.1518, 0.3223, 0.6167], ["O", 0.8807, 0.3132, 0.9125], ["Ti", 0.7117, 0.8026, 0.6908], ["Ti", 0.0043, 0.3243, 0.6388], ["O", 0.6642, 0.3295, 0.622], ["O", 0.0211, 0.9752, 0.7411], ["O", 0.3194, 0.6537, 0.9616], ["O", 0.27, 0.2883, 0.7749], ["Sr", 0.036, 0.0732, 0.8747], ["Sr", 0.42, 0.7949, 0.8822], ["O", 0.0092, 0.6239, 0.8342], ["Ti", 0.1436, 0.1516, 0.6353], ["O", 0.8609, 0.1846, 0.6206], ["Sr", 0.258, 0.7697, 0.6495], ["O", 0.3383, 0.5653, 0.7703], ["O", 0.0368, 0.0136, 0.96], ["O", 0.0432, 0.35, 0.7845], ["O", 0.3102, 0.1951, 0.6192], ["O", 0.0006, 0.7319, 0.6689], ["O", 0.6729, 0.3756, 0.6898], ["O", 0.8366, 0.6866, 0.6198], ["O", 0.1819, 0.6495, 0.9102], ["O", 0.5161, 0.0184, 0.9653], ["Sr", 0.0807, 0.0624, 0.7906], ["O", 0.877, 0.089, 0.7648], ["Ti", 0.471, 0.9153, 0.704], ["Ti", 0.8421, 0.9376, 0.7417], ["Ti", 0.8476, 0.2183, 0.7842], ["O", 0.1133, 0.2929, 0.9052], ["O", 0.615, 0.6039, 0.6724]]}, "structure_after_r2scan": {"lattice_angstrom": [[9.567, 5.524, 0.0], [-9.567, 5.524, 0.0], [0.0, 0.0, 48.279]], "sites_fractional": [["Ga", 0.0039, 0.4982, 0.5824], ["Ga", 0.1634, 0.8339, 0.5813], ["Ga", 0.9976, 0.9986, 0.5787], ["Ga", 0.1676, 0.3338, 0.5786], ["Ga", 0.3365, 0.6648, 0.5842], ["Ga", 0.332, 0.169, 0.581], ["Ga", 0.5026, 0.4992, 0.5804], ["Ga", 0.6628, 0.8299, 0.5787], ["Ga", 0.495, 0.9966, 0.5844], ["Ga", 0.6656, 0.3298, 0.5843], ["Ga", 0.8352, 0.6661, 0.5797], ["Ga", 0.8345, 0.1681, 0.5808], ["N", 0.1681, 0.6672, 0.5694], ["N", 0.3312, 0.0007, 0.5689], ["N", 0.1651, 0.1652, 0.5667], ["N", 0.3361, 0.4997, 0.5678], ["N", 0.4971, 0.8329, 0.5682], ["N", 0.5014, 0.332, 0.5682], ["N", 0.6689, 0.6655, 0.5667], ["N", 0.8311, 0.9999, 0.5677], ["N", 0.6648, 0.1632, 0.5692], ["N", 0.8356, 0.498, 0.5694], ["N", 0.9982, 0.8326, 0.5668], ["N", 0.9997, 0.3332, 0.5671], ["Ga", 0.1672, 0.6665, 0.5284], ["Ga", 0.3337, 0.0002, 0.5281], ["Ga", 0.1672, 0.1668, 0.5267], ["Ga", 0.3344, 0.5011, 0.5275], ["Ga", 0.4984, 0.8335, 0.528], ["Ga", 0.5007, 0.3331, 0.5278], ["Ga", 0.6669, 0.6663, 0.5267], ["Ga", 0.8329, 0.0005, 0.5271], ["Ga", 0.6655, 0.1658, 0.5285], ["Ga", 0.8335, 0.4988, 0.5282], ["Ga", 0.0001, 0.833, 0.5268], ["Ga", 0.9996, 0.3335, 0.527], ["N", 0.0, 0.5, 0.5141], ["N", 0.1667, 0.8333, 0.5141], ["N", 0.0, 0.0, 0.5141], ["N", 0.1667, 0.3333, 0.5141], ["N", 0.3333, 0.6667, 0.5141], ["N", 0.3333, 0.1667, 0.5141], ["N", 0.5, 0.5, 0.5141], ["N", 0.6667, 0.8333, 0.5141], ["N", 0.5, 0.0, 0.5141], ["N", 0.6667, 0.3333, 0.5141], ["N", 0.8333, 0.6667, 0.5141], ["N", 0.8333, 0.1667, 0.5141], ["Ga", 0.0, 0.5, 0.4736], ["Ga", 0.1667, 0.8333, 0.4736], ["Ga", 0.0, 0.0, 0.4736], ["Ga", 0.1667, 0.3333, 0.4736], ["Ga", 0.3333, 0.6667, 0.4736], ["Ga", 0.3333, 0.1667, 0.4736], ["Ga", 0.5, 0.5, 0.4736], ["Ga", 0.6667, 0.8333, 0.4736], ["Ga", 0.5, 0.0, 0.4736], ["Ga", 0.6667, 0.3333, 0.4736], ["Ga", 0.8333, 0.6667, 0.4736], ["Ga", 0.8333, 0.1667, 0.4736], ["N", 0.1667, 0.6667, 0.4603], ["N", 0.3333, 1.0, 0.4603], ["N", 0.1667, 0.1667, 0.4603], ["N", 0.3333, 0.5, 0.4603], ["N", 0.5, 0.8333, 0.4603], ["N", 0.5, 0.3333, 0.4603], ["N", 0.6667, 0.6667, 0.4603], ["N", 0.8333, 1.0, 0.4603], ["N", 0.6667, 0.1667, 0.4603], ["N", 0.8333, 0.5, 0.4603], ["N", 0.0, 0.8333, 0.4603], ["N", 1.0, 0.3333, 0.4603], ["Ga", 0.1667, 0.6667, 0.4198], ["Ga", 0.3333, 1.0, 0.4198], ["Ga", 0.1667, 0.1667, 0.4198], ["Ga", 0.3333, 0.5, 0.4198], ["Ga", 0.5, 0.8333, 0.4198], ["Ga", 0.5, 0.3333, 0.4198], ["Ga", 0.6667, 0.6667, 0.4198], ["Ga", 0.8333, 1.0, 0.4198], ["Ga", 0.6667, 0.1667, 0.4198], ["Ga", 0.8333, 0.5, 0.4198], ["Ga", 0.0, 0.8333, 0.4198], ["Ga", 1.0, 0.3333, 0.4198], ["N", 0.0, 0.5, 0.4065], ["N", 0.1667, 0.8333, 0.4065], ["N", 0.0, 0.0, 0.4065], ["N", 0.1667, 0.3333, 0.4065], ["N", 0.3333, 0.6667, 0.4065], ["N", 0.3333, 0.1667, 0.4065], ["N", 0.5, 0.5, 0.4065], ["N", 0.6667, 0.8333, 0.4065], ["N", 0.5, 0.0, 0.4065], ["N", 0.6667, 0.3333, 0.4065], ["N", 0.8333, 0.6667, 0.4065], ["N", 0.8333, 0.1667, 0.4065], ["Ga", 0.0, 0.5, 0.366], ["Ga", 0.1667, 0.8333, 0.366], ["Ga", 0.0, 0.0, 0.366], ["Ga", 0.1667, 0.3333, 0.366], ["Ga", 0.3333, 0.6667, 0.366], ["Ga", 0.3333, 0.1667, 0.366], ["Ga", 0.5, 0.5, 0.366], ["Ga", 0.6667, 0.8333, 0.366], ["Ga", 0.5, 0.0, 0.366], ["Ga", 0.6667, 0.3333, 0.366], ["Ga", 0.8333, 0.6667, 0.366], ["Ga", 0.8333, 0.1667, 0.366], ["N", 0.1667, 0.6667, 0.3527], ["N", 0.3333, 1.0, 0.3527], ["N", 0.1667, 0.1667, 0.3527], ["N", 0.3333, 0.5, 0.3527], ["N", 0.5, 0.8333, 0.3527], ["N", 0.5, 0.3333, 0.3527], ["N", 0.6667, 0.6667, 0.3527], ["N", 0.8333, 1.0, 0.3527], ["N", 0.6667, 0.1667, 0.3527], ["N", 0.8333, 0.5, 0.3527], ["N", 0.0, 0.8333, 0.3527], ["N", 1.0, 0.3333, 0.3527], ["H", 0.3333, 1.0, 0.3316], ["H", 0.1667, 0.1667, 0.3316], ["H", 0.3333, 0.5, 0.3316], ["H", 0.5, 0.8333, 0.3316], ["H", 0.6667, 0.6667, 0.3316], ["H", 0.6667, 0.1667, 0.3316], ["H", 0.8333, 0.5, 0.3316], ["H", 0.0, 0.8333, 0.3316], ["H", 1.0, 0.3333, 0.3316], ["Ga", 0.0007, 0.5038, 0.9995], ["Ga", 0.1674, 0.8376, 0.9987], ["Ga", 0.0036, 1.0, 0.9979], ["Ga", 0.1592, 0.3307, 0.9979], ["Ga", 0.3359, 0.6657, 0.0005], ["Ga", 0.3375, 0.1906, 0.0029], ["Ga", 0.4899, 0.4791, 0.0007], ["Ga", 0.6639, 0.831, 0.9995], ["Ga", 0.5011, 0.0029, 0.0025], ["Ga", 0.6755, 0.3353, 0.0009], ["Ga", 0.8301, 0.6641, 0.9964], ["Ga", 0.8339, 0.1668, 0.0006], ["N", 0.1707, 0.6726, 0.0126], ["N", 0.3321, 0.01, 0.0113], ["N", 0.1615, 0.1685, 0.0135], ["N", 0.3291, 0.4953, 0.0126], ["N", 0.499, 0.833, 0.0138], ["N", 0.5122, 0.3337, 0.0171], ["N", 0.6583, 0.6594, 0.011], ["N", 0.8354, 0.997, 0.0122], ["N", 0.6697, 0.1658, 0.0147], ["N", 0.8385, 0.5061, 0.0134], ["N", 0.9993, 0.8323, 0.0117], ["N", 0.9979, 0.3362, 0.013], ["Ga", 0.1668, 0.6674, 0.0533], ["Ga", 0.3325, 0.0012, 0.0533], ["Ga", 0.1646, 0.1667, 0.0538], ["Ga", 0.3324, 0.4989, 0.0534], ["Ga", 0.5002, 0.8328, 0.054], ["Ga", 0.5024, 0.3339, 0.0557], ["Ga", 0.6659, 0.6652, 0.0526], ["Ga", 0.8341, 0.9996, 0.0531], ["Ga", 0.6678, 0.1676, 0.0543], ["Ga", 0.8341, 0.5014, 0.0533], ["Ga", 0.9993, 0.8328, 0.0526], ["Ga", 0.9998, 0.3341, 0.0534], ["N", 0.0, 0.5, 0.0671], ["N", 0.1667, 0.8333, 0.0671], ["N", 0.0, 0.0, 0.0671], ["N", 0.1667, 0.3333, 0.0671], ["N", 0.3333, 0.6667, 0.0671], ["N", 0.3333, 0.1667, 0.0671], ["N", 0.5, 0.5, 0.0671], ["N", 0.6667, 0.8333, 0.0671], ["N", 0.5, 0.0, 0.0671], ["N", 0.6667, 0.3333, 0.0671], ["N", 0.8333, 0.6667, 0.0671], ["N", 0.8333, 0.1667, 0.0671], ["Ga", 0.0, 0.5, 0.1076], ["Ga", 0.1667, 0.8333, 0.1076], ["Ga", 0.0, 0.0, 0.1076], ["Ga", 0.1667, 0.3333, 0.1076], ["Ga", 0.3333, 0.6667, 0.1076], ["Ga", 0.3333, 0.1667, 0.1076], ["Ga", 0.5, 0.5, 0.1076], ["Ga", 0.6667, 0.8333, 0.1076], ["Ga", 0.5, 0.0, 0.1076], ["Ga", 0.6667, 0.3333, 0.1076], ["Ga", 0.8333, 0.6667, 0.1076], ["Ga", 0.8333, 0.1667, 0.1076], ["N", 0.1667, 0.6667, 0.1208], ["N", 0.3333, 1.0, 0.1208], ["N", 0.1667, 0.1667, 0.1208], ["N", 0.3333, 0.5, 0.1208], ["N", 0.5, 0.8333, 0.1208], ["N", 0.5, 0.3333, 0.1208], ["N", 0.6667, 0.6667, 0.1208], ["N", 0.8333, 1.0, 0.1208], ["N", 0.6667, 0.1667, 0.1208], ["N", 0.8333, 0.5, 0.1208], ["N", 0.0, 0.8333, 0.1208], ["N", 1.0, 0.3333, 0.1208], ["Ga", 0.1667, 0.6667, 0.1614], ["Ga", 0.3333, 1.0, 0.1614], ["Ga", 0.1667, 0.1667, 0.1614], ["Ga", 0.3333, 0.5, 0.1614], ["Ga", 0.5, 0.8333, 0.1614], ["Ga", 0.5, 0.3333, 0.1614], ["Ga", 0.6667, 0.6667, 0.1614], ["Ga", 0.8333, 1.0, 0.1614], ["Ga", 0.6667, 0.1667, 0.1614], ["Ga", 0.8333, 0.5, 0.1614], ["Ga", 0.0, 0.8333, 0.1614], ["Ga", 1.0, 0.3333, 0.1614], ["N", 0.0, 0.5, 0.1746], ["N", 0.1667, 0.8333, 0.1746], ["N", 0.0, 0.0, 0.1746], ["N", 0.1667, 0.3333, 0.1746], ["N", 0.3333, 0.6667, 0.1746], ["N", 0.3333, 0.1667, 0.1746], ["N", 0.5, 0.5, 0.1746], ["N", 0.6667, 0.8333, 0.1746], ["N", 0.5, 0.0, 0.1746], ["N", 0.6667, 0.3333, 0.1746], ["N", 0.8333, 0.6667, 0.1746], ["N", 0.8333, 0.1667, 0.1746], ["Ga", 0.0, 0.5, 0.2152], ["Ga", 0.1667, 0.8333, 0.2152], ["Ga", 0.0, 0.0, 0.2152], ["Ga", 0.1667, 0.3333, 0.2152], ["Ga", 0.3333, 0.6667, 0.2152], ["Ga", 0.3333, 0.1667, 0.2152], ["Ga", 0.5, 0.5, 0.2152], ["Ga", 0.6667, 0.8333, 0.2152], ["Ga", 0.5, 0.0, 0.2152], ["Ga", 0.6667, 0.3333, 0.2152], ["Ga", 0.8333, 0.6667, 0.2152], ["Ga", 0.8333, 0.1667, 0.2152], ["N", 0.1667, 0.6667, 0.2284], ["N", 0.3333, 1.0, 0.2284], ["N", 0.1667, 0.1667, 0.2284], ["N", 0.3333, 0.5, 0.2284], ["N", 0.5, 0.8333, 0.2284], ["N", 0.5, 0.3333, 0.2284], ["N", 0.6667, 0.6667, 0.2284], ["N", 0.8333, 1.0, 0.2284], ["N", 0.6667, 0.1667, 0.2284], ["N", 0.8333, 0.5, 0.2284], ["N", 0.0, 0.8333, 0.2284], ["N", 1.0, 0.3333, 0.2284], ["H", 0.3333, 1.0, 0.2496], ["H", 0.1667, 0.1667, 0.2496], ["H", 0.3333, 0.5, 0.2496], ["H", 0.5, 0.8333, 0.2496], ["H", 0.6667, 0.6667, 0.2496], ["H", 0.6667, 0.1667, 0.2496], ["H", 0.8333, 0.5, 0.2496], ["H", 0.0, 0.8333, 0.2496], ["H", 1.0, 0.3333, 0.2496], ["Sr", 0.7466, 0.211, 0.7136], ["O", 0.8808, 0.6523, 0.7649], ["Ti", 0.2115, 0.3769, 0.7612], ["Ti", 0.5744, 0.4441, 0.6991], ["O", 0.5182, 0.6382, 0.9017], ["O", 0.7647, 0.7208, 0.7197], ["Sr", 0.481, 0.1789, 0.6513], ["Sr", 0.4682, 0.1916, 0.9448], ["Sr", 0.3526, 0.4855, 0.6521], ["O", 0.3113, 0.8659, 0.8439], ["O", 0.8939, 0.1734, 0.8605], ["O", 0.8218, 0.1492, 0.9622], ["O", 0.4783, 0.9865, 0.6221], ["O", 0.9281, 0.328, 0.6743], ["Ti", 0.6807, 0.6771, 0.6343], ["O", 0.8565, 0.049, 0.914], ["Ti", 0.2008, 0.6854, 0.8286], ["O", 0.5284, 0.1521, 0.8246], ["O", 0.1388, 0.0139, 0.6621], ["O", 0.3862, 0.3307, 0.9723], ["O", 0.1272, 0.8302, 0.619], ["O", 0.3396, 0.6476, 0.6209], ["O", 0.2906, 0.8432, 0.7013], ["O", 0.5205, 0.3771, 0.9113], ["O", 0.7079, 0.7824, 0.7669], ["O", 0.2052, 0.5524, 0.6774], ["Ti", 0.7007, 0.1669, 0.8362], ["O", 0.7166, 0.0406, 0.8072], ["Sr", 0.8192, 0.4874, 0.9303], ["O", 0.0118, 0.4691, 0.6211], ["O", 0.0025, 0.0013, 0.6174], ["Ti", 0.7706, 0.1274, 0.8895], ["O", 0.5238, 0.4429, 0.8541], ["Ti", 0.7046, 0.6103, 0.7615], ["O", 0.5892, 0.4495, 0.7377], ["Ti", 0.1836, 0.6669, 0.9461], ["Sr", 0.4505, 0.2067, 0.8738], ["O", 0.5378, 0.5226, 0.6184], ["Sr", 0.8396, 0.4848, 0.6512], ["O", 0.1129, 0.317, 0.9606], ["Ti", 0.5797, 0.5244, 0.8878], ["O", 0.296, 0.0107, 0.7881], ["O", 0.783, 0.2645, 0.7623], ["Sr", 0.0433, 0.7483, 0.7186], ["O", 0.1822, 0.8358, 0.9579], ["Sr", 0.4104, 0.5038, 0.8184], ["O", 0.108, 0.2436, 0.6636], ["O", 0.2434, 0.0948, 0.8396], ["O", 0.4027, 0.319, 0.6882], ["Sr", 0.1612, 0.1482, 0.7051], ["O", 0.0032, 0.8689, 0.9078], ["O", 0.662, 0.8105, 0.6169], ["Sr", 0.774, 0.7907, 0.9259], ["Sr", 0.3309, 0.4432, 0.9338], ["Sr", 0.5053, 0.2656, 0.7746], ["O", 0.6259, 0.51, 0.7933], ["Sr", 0.045, 0.4291, 0.8726], ["O", 0.5429, 0.9656, 0.7381], ["Ti", 0.1227, 0.9464, 0.9345], ["O", 0.6525, 0.8506, 0.9611], ["O", 0.7655, 0.6133, 0.8875], ["O", 0.6811, 0.3349, 0.964], ["O", 0.6894, 0.231, 0.8713], ["O", 0.5641, 0.0577, 0.6826], ["Sr", 0.6707, 0.9912, 0.6459], ["Sr", 0.4844, 0.8013, 0.7759], ["Sr", 0.987, 0.5195, 0.7787], ["O", 0.1497, 0.347, 0.7241], ["O", 0.6481, 0.975, 0.8598], ["Ti", 0.7187, 0.9089, 0.8319], ["O", 0.2326, 0.6947, 0.7928], ["Ti", 0.6573, 0.0064, 0.9471], ["O", 0.8064, 0.9721, 0.7091], ["O", 0.5975, 0.0105, 0.9117], ["O", 0.0209, 0.5326, 0.961], ["Ti", 0.08, 0.4351, 0.7001], ["O", 0.2616, 0.58, 0.8469], ["O", 0.0126, 0.5112, 0.7235], ["O", 0.8746, 0.8948, 0.8358], ["O", 0.2651, 0.0797, 0.9148], ["O", 0.5726, 0.7475, 0.8238], ["O", 0.8216, 0.8374, 0.6602], ["Ti", 0.007, 0.8434, 0.6438], ["O", 0.5459, 0.796, 0.6862], ["Ti", 0.9865, 0.2261, 0.9317], ["O", 0.8322, 0.3046, 0.8164], ["Ti", 0.3372, 0.0191, 0.8231], ["O", 0.8225, 0.667, 0.9593], ["Sr", 0.7984, 0.6261, 0.8352], ["O", 0.1538, 0.3167, 0.6168], ["O", 0.885, 0.296, 0.9122], ["Ti", 0.7124, 0.7918, 0.6912], ["Ti", 0.0052, 0.3169, 0.6386], ["O", 0.6654, 0.326, 0.6214], ["O", 0.024, 0.9496, 0.7402], ["O", 0.323, 0.6486, 0.9618], ["O", 0.2697, 0.2571, 0.771], ["Sr", 0.0457, 0.0573, 0.8751], ["Sr", 0.4267, 0.78, 0.8816], ["O", 0.0138, 0.604, 0.8329], ["Ti", 0.1465, 0.145, 0.6358], ["O", 0.8616, 0.1779, 0.62], ["Sr", 0.2605, 0.7642, 0.6498], ["O", 0.3524, 0.5417, 0.7695], ["O", 0.0419, 0.0101, 0.9598], ["O", 0.056, 0.3336, 0.7842], ["O", 0.3126, 0.1898, 0.6192], ["O", 0.0032, 0.7236, 0.6686], ["O", 0.6722, 0.3669, 0.6883], ["O", 0.8379, 0.6814, 0.6196], ["O", 0.1884, 0.6367, 0.9103], ["O", 0.5154, 0.0102, 0.9645], ["Sr", 0.0881, 0.036, 0.7897], ["O", 0.8916, 0.0671, 0.766], ["Ti", 0.4726, 0.9042, 0.7045], ["Ti", 0.8465, 0.916, 0.7423], ["Ti", 0.86, 0.1983, 0.7844], ["O", 0.1213, 0.2831, 0.9053], ["O", 0.6143, 0.594, 0.672]]}, "definitions": "The barrier for holes is the channel's valence edge less the insulator's, and that for electrons is the insulator's conduction edge less the channel's. By our own rule, the glass's valence edge passes over one filled level for every 20 anions, which in oxides usually puts it 0.2 to 0.7 eV under the highest, and with nitrogen can put it further. Its conduction edge passes over up to as many empty levels that are spread over fewer than ten atoms.", "run_times": ["r²SCAN and HSE06 on the channel's crystal (4 atoms): 11 s on 16 vCPUs (Intel Xeon).", "melt, quench and vibrations of the glass with PET-MAD, 6 runs (105 atoms): 3,037 to 3,179 s each on 4 vCPUs (AMD EPYC).", "r²SCAN relaxation of the glass in the DFT code, 6 runs (105 atoms): 158 to 1,038 s each on 16 vCPUs (AMD EPYC, Intel Xeon).", "levels of the glass in the DFT code, once with HSE06 and twice with dielectric-dependent PBE0, 6 runs (105 atoms): 430 to 1,844 s each on 16 vCPUs (AMD EPYC, Intel Xeon).", "melt and quench of the insulator on the channel with PET-MAD, 10 runs (287 atoms): 1,172 to 1,411 s each on 16 vCPUs (AMD EPYC).", "r²SCAN relaxation of the stack in the DFT code, 10 runs (377 atoms): 558 to 1,565 s each on 16 vCPUs (Intel Xeon)."]}